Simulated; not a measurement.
{"formula": "SrPt2", "space_group": "Fd-3m", "property": "surface energy and work function", "of": {"face": "(1 0 0)", "termination": "half a plane of Sr, with 2 Pt at 0.98 Å beneath it as cut"}, "method": {"name": "r²SCAN on a slab", "program": "dft", "known_error": "In our r²SCAN tests, work functions were 0.2 eV too low on average and up to 0.7 (37 faces of 16 crystals), and five elements' mean surface energies within 21% of measurement; compounds' are untested."}, "notes": ["The surface stress is rough: in our test on one face of a metal, it went from 0.8 to 1.9 N/m with the mesh and the thickness.", "The cut leaves half of one plane on each side, and a face that ends in a whole plane can have very different values.", "The cut breaks 32.7 Sr–Pt (3.24 Å), 13.1 Pt–Pt (2.77 Å) and 6.5 Sr–Sr (3.39 Å) bonds per nm², for the two new faces together.", "The slab is bare and stoichiometric. A learned potential (PET-OMat) chose its cut and starting positions, from which r²SCAN relaxed it. A reconstruction may have been missed, and no other thickness was tried.", "The values leave out spin–orbit coupling."], "structure": {"origin_choice": 2, "cell": {"a": 7.821}, "sites": [["Sr", "8a", 0.125, 0.125, 0.125], ["Pt", "16d", 0.5, 0.5, 0.5]], "relaxed_in": "r²SCAN", "starting_structure": "a calculated one from the Materials Project", "slab": {"atoms": 48, "thickness_A": 15.6, "surface_cell": {"a": 7.82, "b": 7.82, "gamma": 90.0}}}, "values": {"surface_energy_J_per_m2": 1.19, "work_function_eV": 3.02, "tensile_surface_stress_averaged_over_directions_N_per_m": 1.4, "outer_atoms_move_out_from_slab_middle_A": {"Sr": -0.06}}, "ground_state": {"method": "r²SCAN", "program": "dft", "energy_above_hull_meV_per_atom": 0, "magnetic_order": "none"}, "notes_on_the_results": {"notes": ["Another cut of this face gives 1.29 J/m², as the mean of its two sides.", "Another cut of this face gives 1.22 J/m²."]}, "run_times": {"this_property": ["The learned potential PET-OMat, first guess at the structure, which DFT may not use (6 atoms): 7 s on 4 vCPUs (Intel Xeon).", "The learned potential PET-OMat, screening and relaxations of candidate slabs, 3 runs (at most 112 atoms): from 34 s (1 face) to 84 s (7 faces) on 16 vCPUs (AMD EPYC), summing to 2.5 min.", "r²SCAN relaxation in a fixed cell, 2 runs (cell with vacuum, 4 steps): 36 s (18 atoms, 49 k-points) and 2.4 min (48 atoms, 25 k-points) on 4 vCPUs.", "r²SCAN relaxation in a fixed cell, 5 runs (cell with vacuum): from 32 s (24 atoms, 49 k-points, 4 steps) to 90 s (48 atoms, 28 k-points, 4 steps) on 16 vCPUs (AMD EPYC), summing to 4.9 min.", "r²SCAN single point, 6 runs: from 36 s (6 atoms, 1,500 k-points) to 2.6 min (12 atoms, 900 k-points) on 4 vCPUs, summing to 7.5 min.", "r²SCAN single point (36 atoms, 60 k-points, cell with vacuum): 4 s on one H100 GPU.", "r²SCAN single point, 6 runs: from 35 s (24 atoms, 100 k-points, cell with vacuum) to 2.0 min (48 atoms, 50 k-points, cell with vacuum) on 16 vCPUs (AMD EPYC), summing to 7.1 min.", "Together these used 4.6 vCPU-hours and 4 s of an H100.", "These runs were for 7 cuts of its faces together."]}}